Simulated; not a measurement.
{"property": "capture of carriers at a defect's level", "host": "wurtzite GaN", "formula": "GaN", "space_group": "P6_3mc", "defect": "P on a site of N next to an interstitial N", "symbol": "P_N–N_i", "level": "(+1/0)", "method": "Every value is calculated by DFT, and not measured, in our plane-wave PAW DFT code. Each is under its method's name: the screened hybrid HSE06; DD-r²SCAN, which is r²SCAN with a share of 1/ε∞ = 0.184 of unscreened exact exchange; the middle-range hybrid HISS; or plain r²SCAN, whose gap is too narrow. The cell has 156 sites, on r²SCAN's lattice, with one mean-value k-point and smooth cutoffs centred on 480 eV (HSE06 and HISS) and 510 eV (DD-r²SCAN and r²SCAN). Each charge's start came from a search of many sites, shapes and spins in r²SCAN and HSE06, on an earlier build, or from further HSE06 relaxations that bettered it. HSE06 relaxed those starts. To find two states that a downhill path joins, one charge's structure is then given the other charge and relaxed. Each method relaxed both states at those spins, and followed each along the line through the minima, with closed shells kept unpolarised. Lower electronic states were searched for at both minima's structures, and not at the other points. The points take a looser SCF tolerance than the default, which moved a test's energy by under 0.2 meV. Where the carrier leaves its orbital on the defect, the difference of the two curves is extended as a straight line. Levels have Kumagai and Oba's correction (Phys. Rev. B 89, 195205), and count from that method's own band edges. The ions beyond the cell are added, as a second vibration that a point charge displaces, to the relaxation energies, Huang–Rhys factors, light, barriers and cross-sections. Cross-sections follow Alkauskas, Yan and Van de Walle (Phys. Rev. B 90, 075202), on each method's anharmonic curves. All take HSE06's electron–phonon coupling with the bands within 26 meV of the edge, uncorrected for the cell's charge, and a point charge's Sommerfeld factor at HSE06's harmonic mean mass. That analysis is by our own code. There is no spin–orbit coupling, dispersion term, vibrational entropy or narrowing of the gap by vibrations.", "lab_check": {"result": "This kind missed most of the marks that were set before it was compared with measurements. Only its levels passed. The figures are HSE06's, mostly for Si, Ge and GaN, and no gate oxide or silicon nitride was checked.", "levels": "Passed in HSE06 and DD-r²SCAN, and missed in the other two. 55 of 57 were found, and missed by 0.13 eV on average (10% of the gap), and by up to 0.67. DD-r²SCAN's missed by 0.13, HISS's by 0.18 and r²SCAN's by 0.28. Differences within a host missed by 0.14 eV, which is 90% of their mean size, though those over 0.2 eV had the right sign in 93% of pairs. The only three in oxides (Ga₂O₃ and ZnO) were all about 0.4 eV too shallow (34 to 71% of their depth). HSE06's gaps of GaN and AlN are 8% too narrow, and the other hybrids' 5 to 16% too wide. Oxides' gaps may be further off.", "relaxation_energies": "Missed. 20 were too large by 0.17 eV on average (53% of the measured mean), as an offset and not a factor, and the other hybrids' were larger still. In GaN about 0.07 eV of that comes from how the measured ones are defined. Changes within a host were good to 28%, and those over 0.1 eV had the right sign in 96% of pairs. Ten phonon energies were 37% too low, largely as they leave out the ions beyond the cell.", "light": "Missed. All 16 energies were too low, by 0.45 eV on average (17%; DD-r²SCAN's missed by 12% and HISS's by 11%) and by up to 1.3 in ZnO, though changes over 0.2 eV within a host all had the right sign. Ten widths in GaN were within 11% on average, but their order was unreliable.", "cross_sections": "Missed badly. 30 of 44 got a value. The 16 that release under three times their relaxation energy were off by a median factor of 10, and by up to 10⁵. The other 14 were off by a median factor of about 6,000, and by up to 10¹⁰ or more, nearly all too low, as were all 7 at attractive centres.", "barriers": "Missed. The cross-sections' own had a value for only 11, which missed by 0.02 eV on average, or as much as their size. Of the 16 classical barriers on the curves, 8 were under 0.1 eV, and the rest were 0.12 to 2.3 eV. So a high barrier or a small cross-section here doesn't show that the real capture is slow."}, "known_error": "A random sample, of 69 levels of 25 defects, was repeated in HSE06 in a cell about twice as large, at one k-point. In gaps over 2 eV the levels moved by 0.3% of the gap on average, the relaxation energies by 1.5% of their mean and the barriers by 5% of theirs. In narrower gaps those were 1.3%, 7% and 27%, the last mostly in a few cases. Cross-sections typically moved under twofold, but at worst by over 10⁵ (in Ge). By the later, fuller set of those repeats, about one in nine distances between the minima, and one in seven Huang–Rhys factors, moved by 10% or more. Searching 26 crossings in all coordinates changed their barriers by about 20% of their mean, and lowered 5 by over 0.1 eV. In a small cell, VASP's HSE06 repeated 172 sums of the two relaxation energies to 0.3% of their mean in the wider gaps, and to 0.5% in the narrower. In one more it ended in another electronic state, and was 55% higher. A barrier that rests on an extended curve is rough. Searching 61 defects again, with three times the random moves, found a lower state at 7 of their 183 stable charges (4%).", "definitions": "Q is the mass-weighted distance along the straight line from the higher charge's minimum (x = 0) to the lower's (x = 1). A charge's relaxation energy is its energy at the other's structure above its own minimum. Its phonon energy is from the cell's curvature along Q about that minimum, and its Huang–Rhys factor counts the phonons in its relaxation. A barrier on the curves is the least classical energy at which the two states meet, with the carrier at its band's edge. Tunnelling or a crossing off the line can make a real activation energy far lower, and a repulsive centre's field adds to it. Marcus's is (released − λ)²/4λ, for the mean relaxation energy λ, where the two are within twofold. A capture is inverted if it releases more than the final charge's relaxation energy. Light's energies are vertical ones, between the level and that band's edge. They're given where they lie in the gap and both charges keep the carrier on the defect, and don't show that it glows. A width is at half height, for a Gaussian. It takes one vibration along the line for all those in the cell, and so is narrower than they would give wherever soft and stiff ones both take part. A cross-section is for direct capture by many phonons alone, into one final structure, and is the coefficient over √(3kT/m), with the density-of-states mass. It leaves out capture through excited or hydrogen-like states, other vibrations, Auger capture and light, so a real one can be far larger. The carrier is taken to be in its band, though many oxides trap holes by themselves. A host's atom between the sites, with an empty site beside it, has sometimes just swung aside by about 1 Å, with its bonds whole. A small v is a vacancy.", "notes_with_values_in_HSE06_unless_they_name_another_method": ["Some of these results are doubtful; see the notes after them."], "band_gap_eV": {"HSE06": 3.21, "DD-r²SCAN": 3.69, "HISS": 4.06, "r²SCAN": 2.36}, "level_above_valence_band_eV": {"HSE06": 1.95, "DD-r²SCAN": 2.23, "HISS": 2.33, "r²SCAN": 1.43}, "distance_between_the_minima_u½Å": {"HSE06": 1.92, "DD-r²SCAN": 1.89, "HISS": 1.88, "r²SCAN": 1.87}, "longest_move_of_an_atom_Å": {"HSE06": 0.11, "DD-r²SCAN": 0.11, "HISS": 0.11, "r²SCAN": 0.1}, "part_of_each_relaxation_energy_from_ions_beyond_the_cell_eV": 0.14, "states": [{"charge": 1, "net_spin_μB": 2, "structure_in_HSE06": "One P lies on a 4-fold site of N, with 4 Ga at 2.19 to 2.23 Å. One N lies 0.65 Å from a 4-fold site of N, with 1 N at 1.25 Å and 2 Ga at 1.92 to 1.94 Å. Those two atoms are 3.29 Å apart. Of the host's other atoms, these have drawn apart: Ga–N from 1.95 to 2.74 Å and Ga–N from 1.95 to 2.69 Å.", "relaxation_energy_eV": {"HSE06": 0.77, "DD-r²SCAN": 0.78, "HISS": 0.83, "r²SCAN": 0.71}, "phonon_energy_meV": {"HSE06": 38, "DD-r²SCAN": 38, "HISS": 40, "r²SCAN": 37}, "Huang_Rhys_factor": {"HSE06": 18.0, "DD-r²SCAN": 18.0, "HISS": 19.0, "r²SCAN": 17.0}}, {"charge": 0, "net_spin_μB": 1, "structure_in_HSE06": "One P lies on a 4-fold site of N, with 4 Ga at 2.20 to 2.22 Å. One N lies 0.68 Å from a 4-fold site of N, with 1 N at 1.32 Å and 2 Ga at 1.85 to 1.86 Å. Those two atoms are 3.29 Å apart. Of the host's other atoms, these have drawn apart: Ga–N from 1.95 to 2.68 Å and Ga–N from 1.95 to 2.69 Å.", "relaxation_energy_eV": {"HSE06": 0.79, "DD-r²SCAN": 0.78, "HISS": 0.84, "r²SCAN": 0.72}, "phonon_energy_meV": {"HSE06": 40, "DD-r²SCAN": 40, "HISS": 42, "r²SCAN": 38}, "Huang_Rhys_factor": {"HSE06": 18.0, "DD-r²SCAN": 17.0, "HISS": 18.0, "r²SCAN": 16.0}}], "electron_capture": {"reaction": "P_N–N_i(+1) + e⁻ → P_N–N_i(0)", "centre": "attractive", "energy_released_eV": {"HSE06": 1.27, "DD-r²SCAN": 1.46, "HISS": 1.73, "r²SCAN": 0.93}, "barrier_rests_on_an_extended_curve_in": "HSE06 and HISS", "barrier_on_the_curves_eV": {"HSE06": 0.08, "r²SCAN": 0.02}, "Marcus's_barrier_eV": {"HSE06": 0.08, "DD-r²SCAN": 0.15, "HISS": 0.24, "r²SCAN": 0.02}, "emitted_light_eV": {"HSE06": 0.48, "DD-r²SCAN": 0.67, "HISS": 0.89, "r²SCAN": 0.21}, "its_width_at_0_K_eV": {"DD-r²SCAN": 0.44, "HISS": 0.46}, "absorbed_light_that_frees_the_carrier_eV": {"HSE06": 2.04, "DD-r²SCAN": 2.24, "HISS": 2.56, "r²SCAN": 1.64}, "doubts_on_the_cross_section": "With the coupling at P_N–N_i(+1) instead, HSE06 gives 7.9e-16 cm². An attractive centre often captures much faster through its hydrogen-like states.", "direct_multiphonon_cross_section_at_300_K_cm²": {"HSE06": 4.3e-18, "DD-r²SCAN": 5.8e-19, "HISS": 5.5e-20, "r²SCAN": 1.9e-17}, "its_range_among_the_hybrids_in_decades": 1.9, "in_HSE06": {"coupling_eV_per_u½Å": 0.0009, "coupling_taken_at": "P_N–N_i(0)", "Sommerfeld_factor_at_300_K": 7.4, "coefficient_at_300_K_cm³_per_s": 1.1e-10, "cross_section_cm²": {"150 K": 5.4e-18, "450 K": 4.2e-18}, "its_activation_energy_near_300_K_eV": 0.0}}, "hole_capture": {"reaction": "P_N–N_i(0) + h⁺ → P_N–N_i(+1)", "centre": "neutral", "energy_released_eV": {"HSE06": 1.95, "DD-r²SCAN": 2.23, "HISS": 2.33, "r²SCAN": 1.43}, "barrier_rests_on_an_extended_curve_in": "r²SCAN", "Marcus's_barrier_eV": {"HSE06": 0.43, "DD-r²SCAN": 0.67, "HISS": 0.67, "r²SCAN": 0.18}, "emitted_light_eV": {"HSE06": 1.17, "DD-r²SCAN": 1.45, "HISS": 1.5, "r²SCAN": 0.73}, "its_width_at_0_K_eV": {"HSE06": 0.45, "DD-r²SCAN": 0.45, "HISS": 0.47, "r²SCAN": 0.42}, "absorbed_light_that_frees_the_carrier_eV": {"HSE06": 2.73, "DD-r²SCAN": 3.02, "HISS": 3.16, "r²SCAN": 2.15}, "direct_multiphonon_cross_section_at_300_K_cm²": {"HSE06": 2e-20, "DD-r²SCAN": 2.1e-22, "HISS": 1.7e-22, "r²SCAN": 6.1e-18}, "its_range_among_the_hybrids_in_decades": 2.1, "in_HSE06": {"coupling_eV_per_u½Å": 0.0073, "coupling_taken_at": "P_N–N_i(+1)", "Sommerfeld_factor_at_300_K": 1.0, "coefficient_at_300_K_cm³_per_s": 2e-13, "cross_section_cm²": {"150 K": 6e-21, "450 K": 8.4e-20}, "its_activation_energy_near_300_K_eV": 0.08}}, "agreement_between_methods": {"the_level_lies": {"in the gap's upper half": "HSE06, DD-r²SCAN, HISS and r²SCAN"}, "the_lower_barrier_on_the_curves_is": {"the electron's": "HSE06, DD-r²SCAN, HISS and r²SCAN"}, "the_electron's_capture_is": {"inverted": "HSE06, DD-r²SCAN, HISS and r²SCAN"}, "the_hole's_capture_is": {"inverted": "HSE06, DD-r²SCAN, HISS and r²SCAN"}, "range_of_λ_among_the_hybrids_as_percent_of_its_mean": 6}, "atoms_in_HSE06": {"orbital_that_takes_the_carrier": "By Löwdin's projections at x = 0.5 and one k-point, which can make like atoms differ, it has 42% on N2 (mostly p) and 29% on N1 (mostly p), and 2% on the half of the atoms that is furthest from the defect.", "bonds_and_near_distances_that_change_most_Å_from_+1_to_0": ["Ga6–N2 1.974 → 1.872", "Ga7–N2 1.964 → 1.872", "Ga2–N1 1.937 → 1.859", "Ga1–N1 1.924 → 1.848", "N2–N1 1.252 → 1.322", "Ga6–N3 1.906 → 1.944"], "columns": "atom | place at x = 0, in Å from the defect's middle | move to x = 1, in Å | moments at x = 0 and 1, in μB | Bader charges likewise", "nearest_atoms": ["P1 | -0.56 1.53 -0.18 | 0.01 -0.02 0.02 | 0.01 0.00 | -1.12 -1.12", "N1 | 0.56 -1.53 0.18 | -0.01 -0.02 0.02 | 0.70 0.38 | -0.70 -0.93", "N2 | 1.40 -0.92 -0.52 | 0.07 -0.04 -0.02 | 0.74 0.34 | -0.65 -0.92", "Ga1 | 0.94 -3.37 0.61 | -0.04 0.03 -0.06 | 0.06 0.03 | 1.70 1.70", "Ga2 | -0.93 -0.42 0.72 | 0.09 -0.04 0.03 | 0.07 0.03 | 1.51 1.52", "Ga3 | 1.21 2.61 0.58 | 0.00 0.01 -0.01 | 0.00 0.00 | 1.53 1.53", "Ga4 | -0.61 1.57 -2.40 | 0.02 -0.02 0.02 | 0.00 0.00 | 1.54 1.54", "Ga5 | -2.38 2.59 0.55 | 0.01 -0.01 0.00 | 0.00 0.00 | 1.52 1.51", "Ga6 | 1.04 -1.14 -2.45 | 0.05 -0.04 0.09 | 0.07 0.04 | 1.71 1.71", "Ga7 | 2.84 -0.09 0.52 | -0.07 0.02 -0.05 | 0.07 0.03 | 1.70 1.70", "N3 | -0.63 -0.31 -2.87 | 0.03 -0.02 0.01 | 0.01 0.01 | -1.68 -1.68"]}, "curves_in_HSE06": {"columns": "x | Q in u½Å | the cell's energy in eV above its own minimum, of P_N–N_i(+1) | of P_N–N_i(0). Brackets mark a point that the curve leaves out, as one charge's electrons are changing their state there or before it, and a dash one that wasn't obtained.", "points": ["-2.05 | -3.94 | 2.595 | –", "-1.50 | -2.88 | 1.397 | –", "-0.98 | -1.88 | 0.598 | (2.233)", "-0.47 | -0.91 | 0.139 | (1.291)", "0.00 | 0.00 | 0.000 | 0.645", "0.25 | 0.48 | 0.039 | 0.375", "0.50 | 0.96 | 0.157 | 0.170", "0.75 | 1.44 | 0.355 | 0.043", "1.00 | 1.92 | 0.631 | 0.000", "1.45 | 2.79 | 1.330 | 0.145", "1.92 | 3.68 | 2.315 | 0.606", "2.39 | 4.59 | (3.440) | 1.405", "2.88 | 5.53 | – | 2.605"]}, "host_crystal": {"primitive_cell_Å": ["3.1839 0.0000 0.0000", "-1.5920 2.7574 0.0000", "0.0000 0.0000 5.1846"], "supercell_matrix": [[3, -1, 1], [-2, -3, 2], [1, -2, -2]], "nearest_image_Å": 12.6, "means_over_directions_in_r²SCAN": {"optical_permittivity": 5.43, "static_permittivity": 9.95, "mean_longitudinal_optical_phonon_meV": 91}, "masses_of_one_band_and_valley_in_HSE06": {"electron": {"density_of_states": 0.2, "harmonic_mean": 0.2}, "hole": {"density_of_states": 1.4, "harmonic_mean": 0.51}}}, "notes_on_the_results": {"notes_with_values_in_HSE06_unless_they_name_another_method": ["This P_N–N_i(0) lies 0.31 eV above the lowest that was found at that charge, and so is metastable. The level between the two charges' lowest states is at 1.63 eV from the valence band's edge."]}, "run_times": ["HSE06 relaxation and search for lower electronic states in our DFT code, 4 runs (157 atoms): 20 to 28 s each on one H100.", "HSE06 in our DFT code: both charges' relaxations, the points of both curves, and the searches for lower electronic states (157 atoms): 204 s on one H100.", "HSE06 relaxation of the perfect supercell, and band edges in the primitive cell, in our DFT code (156 atoms): 19 s on one H200.", "HSE06 electron–phonon couplings with the band edges in our DFT code (157 atoms): 171 s on one H100.", "DD-r²SCAN in our DFT code: both charges' relaxations, the points of both curves, and the searches for lower electronic states (157 atoms): 278 s on one H100.", "DD-r²SCAN relaxation of the perfect supercell, and band edges in the primitive cell, in our DFT code (156 atoms): 17 s on one H200.", "HISS in our DFT code: both charges' relaxations, the points of both curves, and the searches for lower electronic states (157 atoms): 430 s on one H100.", "HISS relaxation of the perfect supercell, and band edges in the primitive cell, in our DFT code (156 atoms): 28 s on one H200.", "r²SCAN in our DFT code: both charges' relaxations, the points of both curves, and the searches for lower electronic states (157 atoms): 1,177 s on 32 vCPUs (AMD EPYC 9755).", "r²SCAN relaxation of the perfect supercell, and band edges in the primitive cell, in our DFT code (156 atoms): 12 s on one H200."]}